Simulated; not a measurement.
{"formula": "Cu2MgSiS4", "space_group": "I-42m", "property": "Seebeck coefficient against doping and temperature", "of": {"carriers": "holes"}, "method": {"name": "Boltzmann equation at a constant relaxation time, on HSE06's bands with spin–orbit coupling, as our own script fitted them to its levels and r²SCAN's", "program": "The DFT code and BoltzTraP2 26.3.1", "known_error": "In our only tests with gaps over 1 eV in r²SCAN, on three oxides and TiCoSb, whose gaps reach 2.2 eV, it fell short of all 14 measured coefficients, typically by a third."}, "notes": ["BoltzTraP2 interpolated the bands from 144 k-points that symmetry leaves distinct, and misses further points near the edges by about 2 meV.", "Each mass is that of one parabolic band with as many holes and the same conductivity or Seebeck coefficient.", "The values without an axis are for grains of all orientations side by side.", "While one sign of carrier conducts, the coefficient depends on how the relaxation time changes with energy, and not on its length. The second set of values has scattering in proportion to the density of states, which in doped crystals missed measurements by more, nearly always falling short, and sometimes had the wrong sign.", "Doping only moves the Fermi level in the static crystal's bands, which is crude at 10²¹ per cm³. Phonon drag and polarons are left out, and whether the crystal can be so doped or so heated isn't calculated.", "The remaining notes are on the crystal's structure and ground state.", "r²SCAN puts Cu's and Ag's filled d levels too high, so such a compound's gap is typically 0.6 to 1.1 eV too narrow, and can close."], "values": {"net_doping_per_cm3": [1e+18, 1e+19, 1e+20, 1e+21], "seebeck_coefficient_microvolt_per_K": {"300 K": [574, 378, 199, 92], "600 K": [714, 516, 325, 169], "900 K": [793, 595, 399, 218]}, "seebeck_coefficient_with_scattering_by_density_of_states_microvolt_per_K": {"300 K": [478, 285, 122, 16], "600 K": [600, 403, 214, 66], "900 K": [679, 482, 287, 120]}, "seebeck_coefficient_by_axis_microvolt_per_K": {"a": {"300 K": [581, 386, 205, 97], "600 K": [724, 526, 334, 176], "900 K": [801, 602, 406, 224]}, "c": {"300 K": [560, 364, 184, 77], "600 K": [689, 492, 300, 148], "900 K": [770, 572, 377, 200]}}, "conductivity_over_relaxation_time_1e18_per_ohm_m_s": {"300 K": [0.025, 0.24, 2.4, 21], "600 K": [0.021, 0.21, 2.1, 19], "900 K": [0.018, 0.18, 1.8, 17]}, "conductivity_over_relaxation_time_by_axis_1e18_per_ohm_m_s": {"a": {"300 K": [0.025, 0.25, 2.5, 23], "600 K": [0.023, 0.23, 2.3, 21], "900 K": [0.02, 0.2, 2.0, 19]}, "c": {"300 K": [0.024, 0.24, 2.2, 16], "600 K": [0.018, 0.18, 1.7, 14], "900 K": [0.014, 0.14, 1.3, 12]}}, "fermi_level_below_the_valence_band_top_eV": {"300 K": [-0.1, -0.04, 0.04, 0.16], "600 K": [-0.27, -0.15, -0.03, 0.13], "900 K": [-0.48, -0.3, -0.12, 0.08]}, "conductivity_mass_in_electron_masses": {"300 K": [1.1, 1.2, 1.2, 1.3], "600 K": [1.3, 1.3, 1.3, 1.5], "900 K": [1.5, 1.6, 1.6, 1.7]}, "seebeck_mass_in_electron_masses": {"300 K": [1.9, 1.9, 2.0, 3.2], "600 K": [2.8, 2.8, 2.9, 3.7], "900 K": [3.4, 3.4, 3.4, 3.8]}, "highest_power_factor_over_relaxation_time_1e10_W_per_m_K2_s": {"300 K": 18, "600 K": 54, "900 K": 80}, "doping_at_that_power_factor_per_cm3": {"300 K": 1e+21, "600 K": 1e+21, "900 K": 1e+21}, "seebeck_coefficient_at_that_power_factor_microvolt_per_K": {"300 K": 92, "600 K": 169, "900 K": 218}, "with_a_coefficient_of_at_least_100_microvolt_per_K": {"highest_power_factor_over_relaxation_time_1e10_W_per_m_K2_s": {"300 K": 16}, "doping_at_that_power_factor_per_cm3": {"300 K": 7e+20}, "seebeck_coefficient_at_that_power_factor_microvolt_per_K": {"300 K": 101}}, "gap_of_these_bands_eV": 2.96}, "structure": {"cell": {"a": 5.391, "c": 10.228}, "sites": [["Cu", "4d", 0, 0.5, 0.25], ["Mg", "2a", 0, 0, 0], ["Si", "2b", 0, 0, 0.5], ["S", "8i", 0.2249, 0.2249, 0.3742]], "relaxed_in": "r²SCAN", "starting_structure": "a calculated one from the Open Quantum Materials Database"}, "ground_state": {"method": "r²SCAN", "program": "dft", "energy_above_hull_meV_per_atom": 3, "magnetic_order": "none"}, "notes_on_the_results": {"notes": ["The bands are r²SCAN's, corrected by a fit to HSE06's own levels at 54 k-points. Near the edges the fit misses a point that is left out of it by about 2 meV, on average.", "The bands have a gap of 2.96 eV, against a gap of 2.10 eV in r²SCAN with spin–orbit coupling.", "Within 0.3 eV of their top, the valence bands have maxima at Γ (one valley), at Γ (one valley, 0.03 eV lower), at the zone-boundary point k = (0.5, 0.5, 0) (2 valleys, in one spin–orbit branch, 0.16 eV lower), at the zone-boundary point k = (0.5, 0.5, 0) (2 valleys, in one spin–orbit branch, 0.21 eV lower) and further off at other points. Here k is in the reciprocal axes of the conventional cell. Valleys with a barrier of under 15 meV between them count as one. Where the coupling parts the spins, a valley that is named for a point may lie beside it.", "The highest power factor is sought among the dopings of 10¹⁷ to 10²¹ per cm³ that give the coefficient the carriers' own sign, and leave the Fermi level within 0.5 eV of the gap. At 300, 600 and 900 K it is still rising at one of those limits. At 300 K its coefficient is under 100 μV/K in size, so the carriers' own conduction of heat would leave a poor thermoelectric."]}, "run_times": {"this_property": ["r²SCAN+SOC single point with band energies, 3 runs (8 atoms, 75 k-points): from 7 s (bands at 30 k-points) to 19 s (bands at 109 k-points) on 16 vCPUs (AMD EPYC), summing to 34 s.", "r²SCAN+SOC single point with band energies, 2 runs (8 atoms, 75 k-points): 14 s (bands at 8 k-points) and 15 s (bands at 5 k-points) on 4 vCPUs (AMD EPYC).", "Gaussian-process model of a hybrid's correction to the bands, 3 runs: 2 s each on 4 vCPUs (Intel Xeon), summing to 6 s.", "HSE06+SOC single point with band energies, 2 runs (8 atoms, 32 k-points, light settings): 66 s (bands at 20 k-points) and 94 s (bands at 26 k-points) on 16 vCPUs (AMD EPYC).", "BoltzTraP2, band interpolation and Boltzmann transport (8 atoms, 16 bands, 144 irreducible k-points): 8 s on 4 vCPUs (Intel Xeon).", "BoltzTraP2, band interpolation and search for valleys (8 atoms, 16 bands, 144 irreducible k-points): 4 s on 4 vCPUs (Intel Xeon).", "Together these used 55 vCPU-minutes."]}}